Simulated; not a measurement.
{"formula": "SrSnO3", "space_group": "I4/mcm", "property": "phonon-limited carrier mobility", "of": {"carriers": "electrons"}, "method": {"name": "An attempt at the iterated Boltzmann equation with all phonons and electron–phonon matrix elements in PBEsol at the structure given, dipoles and quadrupoles included, on bands that our own script fitted to HSE06's, without spin–orbit coupling", "program": "ABINIT 10.8.3, and our DFT code for HSE06's bands", "known_error": "In our tests it found imaginary phonons in several crystals that exist at 300 K, among them halides of silver and thallium, and cubic perovskites."}, "notes": ["The remaining notes are on the crystal's structure and ground state.", "A real form can lie above another if it is made at high pressure or temperature. DFT can also misrank two forms, as r²SCAN puts rutile above anatase, and hcp Co above bcc.", "The gap in r²SCAN is typically 20 to 30% too narrow, by our tests."], "caution": "Some of these results are doubtful; see the notes after them.", "values": {"drift_mobility_300K_cm2_per_V_s": null}, "structure": {"cell": {"a": 5.675, "c": 8.225}, "sites": [["Sr", "4b", 0, 0.5, 0.25], ["Sn", "4c", 0, 0, 0], ["O", "4a", 0, 0, 0.25], ["O", "8h", 0.1978, 0.6978, 0]], "relaxed_in": "r²SCAN", "starting_structure": "a calculated one from the Materials Project"}, "ground_state": {"method": "r²SCAN", "program": "our DFT code", "energy_above_hull_meV_per_atom": 7, "magnetic_order": "none"}, "notes_on_the_results": {"notes": ["No value is given, since the crystal has imaginary phonons in PBEsol at this structure, which wasn't relaxed in PBEsol. The crystal may distort, or be held by its atoms' own motion, or PBEsol may be wrong at this structure.", "The run's numbers follow all the same, and may be far off. Its mobility at 300 K came out at 130 cm²/(V s) as a mean over directions, with 120 in the basal plane and 150 along c. The imaginary phonons, which reach about 13i meV, are left out of the scattering. Real phonons near zero energy scatter too strongly, since nothing here stiffens them as the atoms' own motion would at 300 K.", "The electrons lie in one valley at Γ.", "Averaged over the electrons at 300 K, their conductivity mass is 0.30 mₑ as a mean over directions and their density-of-states mass 0.29 mₑ. The mobility and that conductivity mass imply that they lose their momentum every 23 fs.", "With PBEsol's gap widened by 1.73 eV to HSE06's, the electronic permittivity is 3.9 as a mean over directions. The highest phonon has 93 meV.", "With a third as many wavevectors for the carriers, the mobility is 10% higher, so a finer mesh would probably lower it further.", "The remaining notes are on the crystal's structure and ground state.", "The crystal lies 7 meV per atom above another structure of this formula, a measured one (COD 9014162) in space group Pnma."]}, "run_times": {"this_property": ["ABINIT, PBEsol search for band valleys with its ground state (10 atoms): 9.4 min on 32 vCPUs (AMD EPYC).", "ABINIT, PBEsol DFPT electron–phonon coupling with its ground state and iterative Boltzmann mobilities, completed despite an imaginary phonon (10 atoms, 3×3×3 q-mesh, k-meshes up to 54×54×54 near the band edge): 73 min on 60 vCPUs (AMD EPYC)."]}}